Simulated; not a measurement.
{"formula": "Mg3Ni5O8", "space_group": "R-3m", "property": "phonon spectrum", "method": {"name": "harmonic phonons by finite displacements in r²SCAN+U", "program": "The DFT code for the forces and phonopy 4.13 for the interpolation, with our own scripts for the force constants and sums", "known_error": "In our tests of r²SCAN on magnetic insulators, mostly with a U, the highest optical frequency at Γ, without any longitudinal shift, was typically 1% from the measured one and at worst 35% (17 crystals), and the entropy, which lacks the spins' part, up to 22% too low (4)."}, "notes": ["The force constants are from frozen waves at 4 distinct wavevectors, on a superlattice that is at least 11 Å across.", "The LO–TO splitting is from Born charges and ε∞ found by perturbation theory with PBEsol+U, on the crystal as relaxed in PBEsol+U, with a U of 6.2 eV on Ni, so the longitudinal modes and the highest frequency are less sure than the rest.", "The optical frequencies at Γ are without the shift of the longitudinal modes.", "The sums over the modes are given whether or not the crystal survives to each temperature, and leave out anharmonicity, thermal expansion and the spins' part.", "The forces are those of its calculated ferrimagnetic order at 0 K.", "An instability between the calculated wavevectors could be missed, as could a weak one to a uniform strain.", "The Debye temperature is that of a Debye spectrum with the same mean frequency, and can lie far from the usual one, which rests on the sound waves.", "The dispersion's lines are in the reciprocal axes of the conventional cell, and run from Γ up to the wave that doubles the primitive cell. A point with * is interpolated, which is least sure for the lowest branches, and can make a real mode imaginary. At ζ = 0 the longitudinal modes have their shift for that direction.", "Wavevectors q are in the reciprocal axes of the conventional cell.", "The remaining notes are on the crystal's structure and ground state.", "In our tests on oxides of divalent Mn or Ni, the gap in r²SCAN with a U was mostly too narrow, by up to 1.8 eV.", "r²SCAN+U can choose the wrong magnetic order, or give one to a crystal that really has none."], "structure": {"cell": {"a": 5.945, "c": 14.472}, "sites": [["Mg", "9d", 0.5, 0, 0.5], ["Ni", "3a", 0, 0, 0], ["Ni", "3b", 0, 0, 0.5], ["Ni", "9e", 0.5, 0, 0], ["O", "6c", 0, 0, 0.2488], ["O", "18h", 0.1662, 0.8338, 0.0838]], "relaxed_in": "r²SCAN+U (U = 2.4 eV on Ni)", "starting_structure": "a calculated one from the Alexandria database"}, "values": {"has_imaginary_modes": false, "highest_frequency_cm-1": 633, "optical_frequencies_at_gamma_cm-1": [192, 192, 197, 197, 197, 197, 212, 216, 216, 232, 232, 256, 256, 263, 291, 332, 332, 351, 351, 351, 356, 356, 361, 361, 361, 369, 396, 396, 419, 419, 419, 426, 435, 435, 444, 444, 451, 467, 507, 507, 509, 561, 562, 564, 564], "highest_longitudinal_frequency_at_gamma_cm-1": 624, "frequencies_at_zone_boundary_cm-1": {"q = (0, 0, 3/2)": [136, 136, 160, 160, 193, 193, 195, 217, 219, 219, 222, 225, 238, 238, 256, 285, 285, 285, 306, 306, 314, 373, 373, 380, 380, 397, 397, 397, 397, 403, 409, 409, 412, 414, 414, 421, 437, 437, 440, 446, 517, 517, 521, 535, 543, 543, 580, 633], "q = (1/2, 0, 1/2)": [142, 142, 148, 150, 194, 203, 207, 208, 220, 222, 222, 224, 224, 224, 239, 280, 316, 320, 326, 336, 340, 342, 342, 378, 381, 384, 385, 388, 392, 394, 400, 401, 412, 414, 415, 434, 434, 437, 438, 445, 519, 522, 524, 531, 537, 544, 601, 617], "q = (0, 1/2, 1)": [148, 151, 154, 157, 204, 208, 208, 209, 216, 217, 219, 239, 245, 250, 257, 257, 307, 317, 319, 322, 340, 340, 351, 359, 368, 370, 373, 403, 407, 412, 412, 422, 422, 440, 440, 445, 452, 452, 464, 464, 474, 478, 541, 544, 546, 548, 549, 561]}, "dispersion_cm-1": {"(ζ, 0, 0)": {"ζ = 0": [0, 0, 0, 192, 192, 197, 197, 197, 197, 212, 216, 216, 232, 232, 257, 257, 263, 291, 332, 332, 351, 351, 351, 356, 356, 361, 361, 361, 369, 396, 414, 419, 419, 426, 435, 435, 444, 445, 451, 467, 507, 507, 509, 561, 562, 564, 564, 620], "ζ = 3/4*": [125, 126, 178, 187, 187, 194, 201, 204, 209, 209, 211, 227, 241, 248, 262, 269, 278, 280, 321, 325, 340, 370, 370, 378, 380, 382, 388, 392, 393, 394, 406, 407, 408, 414, 424, 431, 435, 439, 443, 484, 485, 512, 515, 537, 542, 566, 577, 609], "ζ = 3/2": [148, 151, 154, 157, 204, 208, 208, 209, 216, 217, 219, 239, 245, 250, 257, 257, 307, 317, 319, 322, 340, 340, 351, 359, 368, 370, 373, 403, 407, 412, 412, 422, 422, 440, 440, 445, 452, 452, 464, 464, 474, 478, 541, 544, 546, 548, 549, 561]}, "(ζ, ζ, 0)": {"ζ = 0": [0, 0, 0, 192, 192, 197, 197, 197, 197, 212, 216, 216, 232, 232, 257, 257, 263, 291, 332, 332, 351, 351, 351, 356, 356, 361, 361, 361, 369, 396, 414, 419, 419, 426, 435, 435, 444, 445, 451, 467, 507, 507, 509, 561, 562, 564, 564, 620], "ζ = 1/3*": [155, 160, 168, 169, 178, 180, 207, 211, 214, 219, 226, 231, 235, 247, 259, 270, 300, 310, 318, 331, 337, 346, 370, 376, 376, 384, 389, 390, 392, 401, 403, 405, 414, 414, 417, 435, 442, 443, 456, 471, 496, 511, 524, 530, 530, 565, 571, 591], "ζ = 1/2": [148, 151, 154, 157, 204, 208, 208, 209, 216, 217, 219, 239, 245, 250, 257, 257, 307, 317, 319, 322, 340, 340, 351, 359, 368, 370, 373, 403, 407, 412, 412, 422, 422, 440, 440, 445, 452, 452, 464, 464, 474, 478, 541, 544, 546, 548, 549, 561]}, "(0, 0, ζ)": {"ζ = 0": [0, 0, 0, 192, 192, 197, 197, 197, 197, 212, 216, 216, 232, 232, 257, 257, 263, 291, 332, 332, 351, 351, 351, 356, 356, 361, 361, 361, 396, 396, 397, 419, 419, 426, 435, 435, 445, 445, 451, 467, 507, 507, 509, 561, 562, 564, 564, 624], "ζ = 3/4*": [79, 79, 131, 191, 191, 196, 198, 198, 211, 211, 212, 219, 243, 243, 254, 254, 259, 288, 326, 326, 364, 364, 364, 372, 372, 376, 378, 378, 378, 390, 390, 409, 409, 429, 429, 440, 442, 447, 447, 457, 504, 505, 505, 556, 558, 558, 573, 628], "ζ = 3/2": [136, 136, 160, 160, 193, 193, 195, 217, 219, 219, 222, 225, 238, 238, 256, 285, 285, 285, 306, 306, 314, 373, 373, 380, 380, 397, 397, 397, 397, 403, 409, 409, 412, 414, 414, 421, 437, 437, 440, 446, 517, 517, 521, 535, 543, 543, 580, 633]}}, "density_of_states": {"bin_width_cm-1": 40, "percent_of_modes": [0, 0, 1, 3, 9, 13, 7, 4, 8, 15, 15, 7, 5, 7, 4, 1]}, "mean_frequency_cm-1": 352, "mean_frequency_by_element_cm-1": {"Mg": 342, "Ni": 230, "O": 432}, "debye_temperature_of_the_mean_frequency_K": 675, "widest_gap_cm-1": 0, "zero_point_energy_meV_per_atom": 65.4, "vibrational_free_energy_meV_per_atom": {"50 K": 65, "100 K": 65, "200 K": 59, "298 K": 45, "600 K": -33, "1000 K": -193}, "vibrational_entropy_J_per_K_mol_atoms": {"50 K": 0.3, "100 K": 2.5, "200 K": 9.7, "298 K": 16.7, "600 K": 31.9, "1000 K": 44.1}, "isochoric_heat_capacity_J_per_K_mol_atoms": {"50 K": 1.1, "100 K": 6.0, "200 K": 15.1, "298 K": 19.5, "600 K": 23.4, "1000 K": 24.4}, "isochoric_specific_heat_at_298_K_J_per_g_K": 0.63, "mean_on_site_force_constant_N_per_m": {"Mg": 180, "Ni": 204, "O": 184}, "rms_displacement_along_one_axis_at_298_K_Å": {"Mg": 0.064, "Ni": 0.059, "O": 0.065}, "rms_displacement_along_one_axis_at_0_K_Å": {"Mg": 0.047, "Ni": 0.037, "O": 0.052}, "rms_displacement_by_axis_at_298_K_Å": {"Mg": {"c": 0.066, "perpendicular to c": 0.064}, "Ni": {"c": 0.059, "perpendicular to c": 0.059}, "O": {"c": 0.065, "perpendicular to c": 0.065}}}, "ground_state": {"method": "r²SCAN+U", "program": "dft", "energy_above_hull_meV_per_atom": 9, "magnetic_order": "ferrimagnetic"}, "notes_on_the_results": {"notes": ["The zone's boundary is listed only where a wave doubles the cell. The softest mode there has 86% of its kinetic energy on Ni and 14% on O, and moves the atoms mostly perpendicular to c. Ni moves furthest.", "The spectrum has no gap wider than 6 cm⁻¹."]}, "run_times": {"this_property": ["r²SCAN+U single point (16 atoms, 128 k-points, spin-polarised): 23 s on 4 vCPUs (AMD EPYC).", "r²SCAN+U single point, 53 runs (spin-polarised): from 18 s (16 atoms, 128 k-points) to 97 s (32 atoms, 64 k-points) on 16 vCPUs, summing to 37 min.", "PBEsol+U single point, 2 runs (16 atoms, spin-polarised): 9 s (4×4×4 k-mesh) and 21 s (7×7×7 k-mesh) on 4 vCPUs (AMD EPYC).", "PBEsol+U relaxation (16 atoms, 4×4×4 k-mesh, spin-polarised, 5 steps): 19 s on 4 vCPUs (AMD EPYC).", "PBEsol+U single point with band energies (16 atoms, 7×7×7 k-mesh, bands at 63 k-points, spin-polarised): 16 s on 16 vCPUs (AMD EPYC).", "PBEsol+U single point with band energies, 2 runs (16 atoms, 7×7×7 k-mesh, spin-polarised): 36 s (bands at 29 k-points) and 37 s (bands at 15 k-points) on 4 vCPUs (AMD EPYC).", "PBEsol+U DFPT permittivity and Born charges with their ground state (16 atoms, 4×4×4 k-mesh, 6×6×6 k-mesh for the field's response in a reduced basis, spin-polarised): 1.7 min on 16 vCPUs (AMD EPYC).", "phonopy, phonon spectrum and thermal properties from given force constants (16 atoms): 8 s on 4 vCPUs (Intel Xeon).", "phonopy, phonon density of states from given force constants (16 atoms): 3 s on 4 vCPUs (Intel Xeon).", "phonopy, phonon dispersion from given force constants (16 atoms): 2 s on 4 vCPUs (Intel Xeon).", "Together these used 11 vCPU-hours."]}}